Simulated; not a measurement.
{"formula": "Sr3TeS2", "space_group": "P-3m1", "property": "Seebeck coefficient against doping and temperature", "of": {"carriers": "electrons"}, "method": {"name": "Boltzmann equation at a constant relaxation time, on r²SCAN's bands with spin–orbit coupling and without rVV10", "program": "The DFT code and BoltzTraP2 26.3.1", "known_error": "In our only tests with gaps over 1 eV in r²SCAN, on three oxides and TiCoSb, whose gaps reach 2.2 eV, it fell short of all 14 measured coefficients, typically by a third. Our checks add no k-points between the lines that a note describes, so a value can occasionally be off by several times what they show, above all where many bands cross near an edge, as in a supercell."}, "notes": ["Each mass is that of one parabolic band with as many electrons and the same conductivity or Seebeck coefficient.", "The values without an axis are for grains of all orientations side by side.", "While one sign of carrier conducts, the coefficient depends on how the relaxation time changes with energy, and not on its length. The second set of values has scattering in proportion to the density of states, which in doped crystals missed measurements by more, nearly always falling short, and sometimes had the wrong sign.", "The highest power factor is sought among the dopings of 10¹⁷ to 10²¹ per cm³ that give the coefficient the carriers' own sign, and leave the Fermi level within 0.5 eV of the gap.", "Doping only moves the Fermi level in the static crystal's bands, which is crude at 10²¹ per cm³. Phonon drag and polarons are left out, and whether the crystal can be so doped or so heated isn't calculated.", "The remaining notes are on the crystal's structure and ground state.", "The gap in r²SCAN+rVV10 is typically 20 to 30% too narrow, by our tests.", "With spin–orbit coupling a gap in r²SCAN+rVV10 is usually too narrow, so it needn't be nearer the real one than the gap without."], "values": {"net_doping_per_cm3": [1e+18, 1e+19, 1e+20, 1e+21], "seebeck_coefficient_microvolt_per_K": {"300 K": [-494, -298, -123, -31], "600 K": [-584, -386, -197, -60], "900 K": [-636, -439, -245, -85]}, "seebeck_coefficient_with_scattering_by_density_of_states_microvolt_per_K": {"300 K": [-449, -255, -90, -16], "600 K": [-537, -340, -155, -34], "900 K": [-588, -391, -200, -52]}, "seebeck_coefficient_by_axis_microvolt_per_K": {"a": {"300 K": [-494, -298, -123, -31], "600 K": [-584, -386, -197, -61], "900 K": [-637, -439, -246, -89]}, "c": {"300 K": [-494, -298, -123, -30], "600 K": [-584, -386, -197, -57], "900 K": [-635, -437, -244, -78]}}, "conductivity_over_relaxation_time_1e18_per_ohm_m_s": {"300 K": [0.069, 0.69, 6.8, 61], "600 K": [0.067, 0.67, 6.6, 60], "900 K": [0.065, 0.65, 6.5, 59]}, "conductivity_over_relaxation_time_by_axis_1e18_per_ohm_m_s": {"a": {"300 K": [0.07, 0.7, 6.9, 62], "600 K": [0.068, 0.68, 6.7, 61], "900 K": [0.066, 0.66, 6.6, 61]}, "c": {"300 K": [0.067, 0.67, 6.6, 59], "600 K": [0.065, 0.65, 6.4, 58], "900 K": [0.063, 0.63, 6.2, 56]}}, "undoped_seebeck_coefficient_microvolt_per_K": {"900 K": -497}, "undoped_seebeck_coefficient_with_scattering_by_density_of_states_microvolt_per_K": {"900 K": -393}, "undoped_seebeck_coefficient_by_axis_microvolt_per_K": {"a": {"900 K": -310}, "c": {"900 K": -1111}}, "undoped_conductivity_over_relaxation_time_1e18_per_ohm_m_s": {"900 K": 0.00021}, "undoped_conductivity_over_relaxation_time_by_axis_1e18_per_ohm_m_s": {"a": {"900 K": 0.00024}, "c": {"900 K": 0.00015}}, "undoped_carriers_of_each_sign_per_cm3": {"900 K": 2300000000000000.0}, "fermi_level_above_the_conduction_band_bottom_eV": {"300 K": [-0.08, -0.02, 0.07, 0.34], "600 K": [-0.22, -0.1, 0.04, 0.33], "900 K": [-0.38, -0.2, -0.01, 0.32]}, "conductivity_mass_in_electron_masses": {"300 K": [0.41, 0.41, 0.41, 0.46], "600 K": [0.42, 0.42, 0.42, 0.47], "900 K": [0.43, 0.43, 0.44, 0.48]}, "seebeck_mass_in_electron_masses": {"300 K": [1.0, 1.0, 1.0, 1.0], "600 K": [1.0, 1.0, 1.0, 1.0], "900 K": [1.0, 1.0, 1.0, 1.0]}, "highest_power_factor_over_relaxation_time_1e10_W_per_m_K2_s": {"300 K": 10, "600 K": 28, "900 K": 50}, "doping_at_that_power_factor_per_cm3": {"300 K": 9e+19, "600 K": 2e+20, "900 K": 4e+20}, "seebeck_coefficient_at_that_power_factor_microvolt_per_K": {"300 K": -133, "600 K": -134, "900 K": -141}, "gap_of_these_bands_eV": 1.69}, "structure": {"cell": {"a": 4.396, "c": 10.84}, "sites": [["Sr", "1a", 0, 0, 0], ["Sr", "2d", "1/3", "2/3", 0.3116], ["Te", "1b", 0, 0, 0.5], ["S", "2d", "1/3", "2/3", 0.8441]], "relaxed_in": "r²SCAN+rVV10", "starting_structure": "a calculated one from the Open Quantum Materials Database"}, "ground_state": {"method": "r²SCAN+rVV10", "program": "dft", "energy_above_hull_meV_per_atom": 37, "magnetic_order": "none"}, "notes_on_the_results": {"notes": ["The bands have a gap of 1.69 eV, against a gap of 1.93 eV without spin–orbit coupling.", "Within 0.3 eV of their bottom, the conduction bands have minima at M (3 valleys). Valleys with a barrier of under 15 meV between them count as one. Where two bands cross, the interpolation can make the crossing look like a valley.", "The sums count the calculated bands' states within 1.2 eV of the band edges, with BoltzTraP2's limit on the Fermi function's argument (fd._FD_XMAX) set to 60. For the second set, our script finds the mean squared velocity at each energy in bins of 0.005 meV, on up to eight randomly shifted k-meshes.", "BoltzTraP2 interpolated the bands from 459 k-points that symmetry leaves distinct, and misses further points near the edges by about 1 meV. The crystal's lattice planes lie up to 10.8 Å apart, so each k-point near a band edge was put on a line of 12 across the zone, at right angles to those planes. As a check, the sums were repeated with lines of half as many, and with a Fourier series that is smoother from one line to the next, each time with other random shifts. That changes the given tables of Seebeck coefficients and conductivities by 1% or less, with a coefficient's size taken as at least 86 μV/K and at most 500.", "The undoped values hang on the gap, and the coefficient above all on the assumption that electrons and holes have the same relaxation time. At 900 K they hold only for a perfect crystal, since a real one's defects can outnumber so few carriers. At 300 and 600 K so few carriers cross the gap that they aren't given."]}, "run_times": {"this_property": ["r²SCAN single point, 2 runs (6 atoms): 6 s (81 k-points) and 8 s (243 k-points) on 4 vCPUs (AMD EPYC).", "r²SCAN single point with band energies, 2 runs (6 atoms, 81 k-points): 7 s (bands at 11 k-points) and 10 s (bands at 58 k-points) on 4 vCPUs (AMD EPYC).", "r²SCAN+SOC single point with band energies, 3 runs (6 atoms, 81 k-points): from 8 s (bands at 31 k-points) to 14 s (bands at 93 k-points) on 16 vCPUs (AMD EPYC), summing to 32 s.", "r²SCAN+SOC single point with band energies, 2 runs (6 atoms, 81 k-points): 89 s (bands at 135 k-points) and 1.9 min (bands at 136 k-points) on 4 vCPUs (Intel Xeon).", "BoltzTraP2, band interpolation and Boltzmann transport, 3 runs (6 atoms, 5 bands): from 7 s to 11 s (both of those: 459 irreducible k-points) on 4 vCPUs (AMD EPYC), summing to 28 s.", "BoltzTraP2, band interpolation and search for valleys (6 atoms, 5 bands, 194 irreducible k-points): 3 s on 4 vCPUs (AMD EPYC).", "Together these used 26 vCPU-minutes."]}}